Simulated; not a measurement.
{"property": "capture of carriers at a defect's level", "host": "monoclinic ZrO₂", "formula": "ZrO2", "space_group": "P2_1/c", "defect": "Pd on a site of Zr", "symbol": "Pd_Zr", "level": "(-1/-2)", "method": "Every value is calculated by DFT, and not measured, in our plane-wave PAW DFT code. Each is under its method's name: the screened hybrid HSE06; DD-r²SCAN, which is r²SCAN with a share of 1/ε∞ = 0.206 of unscreened exact exchange; the middle-range hybrid HISS; or plain r²SCAN, whose gap is too narrow. The cell has 144 sites, on r²SCAN's lattice, with one mean-value k-point and smooth cutoffs centred on 510 eV (HSE06 and HISS) and 540 eV (DD-r²SCAN and r²SCAN). Each charge's start came from a search of many sites, shapes and spins in r²SCAN and HSE06. HSE06 relaxed those starts. To find two states that a downhill path joins, one charge's structure is then given the other charge and relaxed. Each method relaxed both states at those spins, and followed each along the line through the minima, with closed shells kept unpolarised. Lower electronic states were searched for at both minima's structures, and not at the other points. The points take a looser SCF tolerance than the default, which moved a test's energy by under 0.2 meV. Where the carrier leaves its orbital on the defect, the difference of the two curves is extended as a straight line. Levels have Kumagai and Oba's correction (Phys. Rev. B 89, 195205), and count from that method's own band edges. The ions beyond the cell are added, as a second vibration that a point charge displaces, to the relaxation energies, Huang–Rhys factors, light, barriers and cross-sections. Cross-sections follow Alkauskas, Yan and Van de Walle (Phys. Rev. B 90, 075202), on each method's anharmonic curves. All take HSE06's electron–phonon coupling with the bands within 26 meV of the edge, uncorrected for the cell's charge, and a point charge's Sommerfeld factor at HSE06's harmonic mean mass. That analysis is by our own code. There is no spin–orbit coupling, dispersion term, vibrational entropy or narrowing of the gap by vibrations.", "lab_check": {"result": "This kind missed most of the marks that were set before it was compared with measurements. Only its levels passed. The figures are HSE06's, mostly for Si, Ge and GaN, and no gate oxide or silicon nitride was checked.", "levels": "Passed in HSE06 and DD-r²SCAN, and missed in the other two. 55 of 57 were found, and missed by 0.13 eV on average (10% of the gap), and by up to 0.67. DD-r²SCAN's missed by 0.13, HISS's by 0.18 and r²SCAN's by 0.28. Differences within a host missed by 0.14 eV, which is 90% of their mean size, though those over 0.2 eV had the right sign in 93% of pairs. The only three in oxides (Ga₂O₃ and ZnO) were all about 0.4 eV too shallow (34 to 71% of their depth). HSE06's gaps of GaN and AlN are 8% too narrow, and the other hybrids' 5 to 16% too wide. Oxides' gaps may be further off.", "relaxation_energies": "Missed. 20 were too large by 0.17 eV on average (53% of the measured mean), as an offset and not a factor, and the other hybrids' were larger still. In GaN about 0.07 eV of that comes from how the measured ones are defined. Changes within a host were good to 28%, and those over 0.1 eV had the right sign in 96% of pairs. Ten phonon energies were 37% too low, largely as they leave out the ions beyond the cell.", "light": "Missed. All 16 energies were too low, by 0.45 eV on average (17%; DD-r²SCAN's missed by 12% and HISS's by 11%) and by up to 1.3 in ZnO, though changes over 0.2 eV within a host all had the right sign. Ten widths in GaN were within 11% on average, but their order was unreliable.", "cross_sections": "Missed badly. 30 of 44 got a value. The 16 that release under three times their relaxation energy were off by a median factor of 10, and by up to 10⁵. The other 14 were off by a median factor of about 6,000, and by up to 10¹⁰ or more, nearly all too low, as were all 7 at attractive centres.", "barriers": "Missed. The cross-sections' own had a value for only 11, which missed by 0.02 eV on average, or as much as their size. Of the 16 classical barriers on the curves, 8 were under 0.1 eV, and the rest were 0.12 to 2.3 eV. So a high barrier or a small cross-section here doesn't show that the real capture is slow."}, "known_error": "A random sample, of 69 levels of 25 defects, was repeated in HSE06 in a cell about twice as large, at one k-point. In gaps over 2 eV the levels moved by 0.3% of the gap on average, the relaxation energies by 1.5% of their mean and the barriers by 5% of theirs. In narrower gaps those were 1.3%, 7% and 27%, the last mostly in a few cases. Cross-sections typically moved under twofold, but at worst by over 10⁵ (in Ge). By the later, fuller set of those repeats, about one in nine distances between the minima, and one in seven Huang–Rhys factors, moved by 10% or more. Searching 26 crossings in all coordinates changed their barriers by about 20% of their mean, and lowered 5 by over 0.1 eV. In a small cell, VASP's HSE06 repeated 172 sums of the two relaxation energies to 0.3% of their mean in the wider gaps, and to 0.5% in the narrower. In one more it ended in another electronic state, and was 55% higher. A barrier that rests on an extended curve is rough. Searching 47 defects again, with three times the random moves, found a state that was over 0.1 eV lower at 5 of their 154 stable charges (3%), all in oxides.", "definitions": "Q is the mass-weighted distance along the straight line from the higher charge's minimum (x = 0) to the lower's (x = 1). A charge's relaxation energy is its energy at the other's structure above its own minimum. Its phonon energy is from the cell's curvature along Q about that minimum, and its Huang–Rhys factor counts the phonons in its relaxation. A barrier on the curves is the least classical energy at which the two states meet, with the carrier at its band's edge. Tunnelling or a crossing off the line can make a real activation energy far lower, and a repulsive centre's field adds to it. Marcus's is (released − λ)²/4λ, for the mean relaxation energy λ, where the two are within twofold. A capture is inverted if it releases more than the final charge's relaxation energy. Light's energies are vertical ones, between the level and that band's edge. They're given where they lie in the gap and both charges keep the carrier on the defect, and don't show that it glows. A width is at half height, for a Gaussian. It takes one vibration along the line for all those in the cell, and so is narrower than they would give wherever soft and stiff ones both take part. A cross-section is for direct capture by many phonons alone, into one final structure, and is the coefficient over √(3kT/m), with the density-of-states mass. It leaves out capture through excited or hydrogen-like states, other vibrations, Auger capture and light, so a real one can be far larger. The carrier is taken to be in its band, though many oxides trap holes by themselves. A host's atom between the sites, with an empty site beside it, has sometimes just swung aside by about 1 Å, with its bonds whole. A small v is a vacancy.", "notes_with_values_in_HSE06_unless_they_name_another_method": ["In this host HSE06 traps a hole with no defect, about 0.18 eV from its band's edge. So a defect binds one only by as much as its level is deeper than that.", "Some of these results are doubtful; see the notes after them."], "band_gap_eV": {"HSE06": 5.29, "DD-r²SCAN": 6.01, "HISS": 6.14, "r²SCAN": 4.15}, "level_above_valence_band_eV": {"HSE06": 3.16, "DD-r²SCAN": 3.61, "HISS": 3.63, "r²SCAN": 2.69}, "distance_between_the_minima_u½Å": {"HSE06": 2.15, "DD-r²SCAN": 2.14, "HISS": 2.13, "r²SCAN": 2.08}, "longest_move_of_an_atom_Å": {"HSE06": 0.28, "DD-r²SCAN": 0.27, "HISS": 0.27, "r²SCAN": 0.26}, "part_of_each_relaxation_energy_from_ions_beyond_the_cell_eV": 0.27, "states": [{"charge": -1, "net_spin_μB": 1, "structure_in_HSE06": "One Pd lies 0.31 Å from a 7-fold site of Zr, with 6 O at 1.97 to 2.25 Å.", "relaxation_energy_eV": {"HSE06": 1.04, "DD-r²SCAN": 1.06, "HISS": 1.13, "r²SCAN": 0.94}, "phonon_energy_meV": {"HSE06": 40, "DD-r²SCAN": 40, "HISS": 42, "r²SCAN": 38}, "Huang_Rhys_factor": {"HSE06": 23.0, "DD-r²SCAN": 23.0, "HISS": 23.0, "r²SCAN": 21.0}}, {"charge": -2, "net_spin_μB": 0, "structure_in_HSE06": "One Pd lies 0.35 Å from a 7-fold site of Zr, with 6 O at 1.99 to 2.47 Å.", "relaxation_energy_eV": {"HSE06": 1.05, "DD-r²SCAN": 1.07, "HISS": 1.17, "r²SCAN": 0.9}, "phonon_energy_meV": {"HSE06": 36, "DD-r²SCAN": 37, "HISS": 39, "r²SCAN": 34}, "Huang_Rhys_factor": {"HSE06": 25.0, "DD-r²SCAN": 25.0, "HISS": 26.0, "r²SCAN": 21.0}}], "electron_capture": {"reaction": "Pd_Zr(-1) + e⁻ → Pd_Zr(-2)", "centre": "repulsive", "energy_released_eV": {"HSE06": 2.13, "DD-r²SCAN": 2.4, "HISS": 2.51, "r²SCAN": 1.46}, "Marcus's_barrier_eV": {"HSE06": 0.28, "DD-r²SCAN": 0.42, "HISS": 0.41, "r²SCAN": 0.08}, "emitted_light_eV": {"HSE06": 1.08, "DD-r²SCAN": 1.33, "HISS": 1.34, "r²SCAN": 0.56}, "its_width_at_0_K_eV": {"HSE06": 0.54, "DD-r²SCAN": 0.55, "HISS": 0.58}, "absorbed_light_that_frees_the_carrier_eV": {"HSE06": 3.17, "DD-r²SCAN": 3.46, "HISS": 3.64, "r²SCAN": 2.4}, "direct_multiphonon_cross_section_at_300_K_cm²": {"HSE06": 1.2e-20, "DD-r²SCAN": 6e-22, "HISS": 1.2e-21, "r²SCAN": 9e-19}, "its_range_among_the_hybrids_in_decades": 1.3, "in_HSE06": {"coupling_eV_per_u½Å": 0.0063, "coupling_taken_at": "Pd_Zr(-2)", "Sommerfeld_factor_at_300_K": 0.012, "coefficient_at_300_K_cm³_per_s": 7.8e-14, "cross_section_cm²": {"150 K": 1.1e-21, "450 K": 6.1e-20}, "its_activation_energy_near_300_K_eV": 0.1}}, "hole_capture": {"reaction": "Pd_Zr(-2) + h⁺ → Pd_Zr(-1)", "centre": "attractive", "energy_released_eV": {"HSE06": 3.16, "DD-r²SCAN": 3.61, "HISS": 3.63, "r²SCAN": 2.69}, "Marcus's_barrier_eV": {"HSE06": 1.07, "DD-r²SCAN": 1.51, "HISS": 1.34, "r²SCAN": 0.86}, "emitted_light_eV": {"HSE06": 2.12, "DD-r²SCAN": 2.55, "HISS": 2.5, "r²SCAN": 1.76}, "its_width_at_0_K_eV": {"HSE06": 0.52, "DD-r²SCAN": 0.53, "HISS": 0.55, "r²SCAN": 0.5}, "absorbed_light_that_frees_the_carrier_eV": {"HSE06": 4.21, "DD-r²SCAN": 4.68, "HISS": 4.79, "r²SCAN": 3.59}, "doubts_on_the_cross_section": "In HSE06 the capture releases over three times its relaxation energy, where one vibration gives far too little, and other routes usually take over. An attractive centre often captures much faster through its hydrogen-like states.", "direct_multiphonon_cross_section_at_300_K_cm²": {"HSE06": "under 1e-24", "DD-r²SCAN": "under 1e-24", "HISS": "under 1e-24", "r²SCAN": 2.5e-22}, "in_HSE06": {"coupling_eV_per_u½Å": 0.0044, "coupling_taken_at": "Pd_Zr(-1)", "Sommerfeld_factor_at_300_K": 26.0}}, "agreement_between_methods": {"the_level_lies": {"in the gap's upper half": "HSE06, DD-r²SCAN, HISS and r²SCAN"}, "the_lower_barrier_on_the_curves_is": {"the electron's": "HSE06, DD-r²SCAN, HISS and r²SCAN"}, "the_electron's_capture_is": {"inverted": "HSE06, DD-r²SCAN, HISS and r²SCAN"}, "the_hole's_capture_is": {"inverted": "HSE06, DD-r²SCAN, HISS and r²SCAN"}, "range_of_λ_among_the_hybrids_as_percent_of_its_mean": 10}, "atoms_in_HSE06": {"orbital_that_takes_the_carrier": "By Löwdin's projections at x = 0.5 and one k-point, which can make like atoms differ, it has 62% on Pd1 (mostly d), 10% on O5 (mostly p) and 8% on O6 (mostly p), and 1% on the half of the atoms that is furthest from the defect.", "bonds_and_near_distances_that_change_most_Å_from_-1_to_-2": ["O5–Pd1 2.242 → 2.466", "O6–Pd1 2.252 → 2.468", "O3–Pd1 2.137 → 2.217", "O5–Zr2 2.081 → 2.002", "Zr1–O6 2.198 → 2.121", "Zr3–O5 2.000 → 1.922"], "columns": "atom | place at x = 0, in Å from the defect's middle | move to x = 1, in Å | moments at x = 0 and 1, in μB | Bader charges likewise", "nearest_atoms": ["Pd1 | 0.00 0.00 0.00 | 0.01 0.06 -0.01 | 0.65 0.00 | 1.37 1.02", "O1 | -0.72 -0.83 -1.63 | -0.01 -0.01 0.00 | 0.02 0.00 | -1.16 -1.20", "O2 | -1.70 0.99 -0.05 | -0.03 0.02 0.01 | 0.02 0.00 | -1.18 -1.21", "O6 | 1.27 1.54 -1.04 | 0.21 0.16 -0.08 | 0.10 0.00 | -1.31 -1.33", "Zr1 | 2.31 2.44 0.68 | 0.02 0.03 -0.01 | 0.00 0.00 | 2.73 2.73", "Zr2 | -0.34 -2.27 2.87 | -0.03 -0.03 -0.02 | 0.01 0.00 | 2.72 2.71", "Zr3 | -2.76 -2.72 0.70 | -0.03 -0.04 0.03 | 0.01 0.00 | 2.71 2.68", "O7 | 1.66 4.01 -0.71 | 0.00 0.09 0.03 | 0.00 0.00 | -1.39 -1.38"]}, "curves_in_HSE06": {"columns": "x | Q in u½Å | the cell's energy in eV above its own minimum, of Pd_Zr(-1) | of Pd_Zr(-2). Brackets mark a point that the curve leaves out, as one charge's electrons are changing their state there or before it, and a dash one that wasn't obtained.", "points": ["-1.68 | -3.61 | 2.531 | –", "-1.19 | -2.57 | 1.381 | (3.706)", "-0.80 | -1.73 | 0.617 | 2.570", "-0.41 | -0.89 | 0.154 | 1.584", "0.00 | 0.00 | 0.000 | 0.782", "0.25 | 0.54 | 0.052 | 0.433", "0.50 | 1.08 | 0.203 | 0.190", "0.75 | 1.61 | 0.444 | 0.047", "1.00 | 2.15 | 0.767 | 0.000", "1.43 | 3.08 | 1.496 | 0.132", "1.93 | 4.15 | 2.564 | 0.585", "2.45 | 5.28 | 3.916 | 1.385", "3.03 | 6.51 | (5.377) | 2.589"]}, "host_crystal": {"primitive_cell_Å": ["5.1534 0.0000 -0.0098", "0.0000 5.2249 0.0000", "-0.8617 0.0000 5.2606"], "supercell_matrix": [[-1, -2, -1], [1, -2, 1], [-2, 1, 1]], "nearest_image_Å": 12.5, "means_over_directions_in_r²SCAN": {"optical_permittivity": 4.86, "static_permittivity": 20.1, "mean_longitudinal_optical_phonon_meV": 87}, "masses_of_one_band_and_valley_in_HSE06": {"electron": {"density_of_states": 3.1, "harmonic_mean": 1.4}, "hole": {"density_of_states": 3.3, "harmonic_mean": 2.6}}}, "notes_on_the_results": {"notes_with_values_in_HSE06_unless_they_name_another_method": ["This Pd_Zr(-2) lies 0.83 eV above the lowest that was found at that charge, and so is metastable. The level between the two charges' lowest states is at 2.32 eV from the valence band's edge.", "At its own structure Pd_Zr(-2) has a lower electronic state than the one whose values are given: by 0.06 eV in DD-r²SCAN (net spin 0 μB), 0.04 eV in HISS (net spin 0 μB) and 0.03 eV in r²SCAN (net spin 0 μB).", "At the other charge's structure Pd_Zr(-2) has a lower electronic state than the one whose values are given: by 0.18 eV in HSE06 (net spin 2 μB), 0.44 eV in DD-r²SCAN (net spin 2 μB), 0.26 eV in HISS (net spin 2 μB) and 0.30 eV in r²SCAN (net spin 2 μB)."]}, "run_times": ["HSE06 relaxation and search for lower electronic states in our DFT code, 4 runs (144 atoms): 24 to 72 s each on one H100.", "HSE06 in our DFT code: both charges' relaxations, the points of both curves, and the searches for lower electronic states (144 atoms): 289 s on one H100.", "HSE06 relaxation of the perfect supercell, and band edges in the primitive cell, in our DFT code (144 atoms): 16 s on one H200.", "HSE06 electron–phonon couplings with the band edges in our DFT code (144 atoms): 141 s on one H100.", "DD-r²SCAN in our DFT code: both charges' relaxations, the points of both curves, and the searches for lower electronic states (144 atoms): 560 s on one H100.", "DD-r²SCAN relaxation of the perfect supercell, and band edges in the primitive cell, in our DFT code (144 atoms): 24 s on one H200.", "HISS in our DFT code: both charges' relaxations, the points of both curves, and the searches for lower electronic states (144 atoms): 510 s on one H100.", "HISS relaxation of the perfect supercell, and band edges in the primitive cell, in our DFT code (144 atoms): 33 s on one H200.", "r²SCAN in our DFT code: both charges' relaxations, the points of both curves, and the searches for lower electronic states (144 atoms): 2,062 s on 32 vCPUs (AMD EPYC 9755).", "r²SCAN relaxation of the perfect supercell, and band edges in the primitive cell, in our DFT code (144 atoms): 12 s on 32 vCPUs (AMD EPYC)."]}